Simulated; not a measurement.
{"material": "amorphous Hf₄₈Nb₃₁Zr₂₁ oxide", "family": "optical oxide films and glasses", "design": {"base": "Hf", "second": "Zr", "second_percent": 21, "third": "Nb", "third_percent": 31, "fourth": null, "fourth_percent": 0}, "nominal_atomic_percent": {"Hf": 15.21, "Nb": 9.83, "O": 68.3, "Zr": 6.66}, "method": "One cell of this glass, which learned potentials quenched from the melt and DFT then relaxed. One cell's values scatter about the glass's. Springs kept the hot anions from pairing. So fast a quench leaves more disorder than a real glass has, and the composition may really crystallise or unmix. VASP then calculated the cells in r²SCAN+rVV10 at one k-point, without spin. A cell counts as relaxed if no force is over 0.15 eV/Å. A learned potential proposes how the ions follow a strain or a field, and directions in which it slides are pinned. That can leave one cell's modulus a fifth too high. The moduli are Voigt's averages, an upper bound. Neighbours are counted within 1.32 times the cation's usual distance to its three nearest anions, and their means are over the cations. The mean bond length averages each kind of bond's median. The formation energy is from the elements' crystals and molecules, whose runs had their own cutoff and k-meshes, with no correction. The electrons' responses are plain r²SCAN's. The spectrum is of independent electrons on a finer mesh, with the empty bands raised by HSE06's shift. Tauc's line is fitted where α is 30,000 to 200,000 per cm, and no gap is given where it ends well below the cells' lowest transitions. The index is at 633 nm, from ε∞ in a finite field, with that spectrum's dispersion.", "check_against_measurements": {"summary": "Against measurements on dense films and bulk glasses of oxides and oxynitrides, this method's mean error, and its root-mean-square error in a change, were: density 1% low and 5% (45 cases); Young's modulus 18% low and 21% (29 cases); index 1% high and 3% (34 cases); dielectric constant κ 3% low and 37% (76 cases); Tauc gap 13% low and 23% (31 cases, and 1 with no value). Over amorphous materials of all sorts, they were 1% high and 2% for 50 bond lengths, and 1% high and 13% for 53 coordination numbers. No formation energy or thermal conductivity was compared.", "properties": {"density": {"bar": "met", "least_change_taken_as_resolved": "12%"}, "Young's modulus": {"bar": "missed, with an error in a change of 21% (23% among films), against a bar of 11% and 64% for predicting no change", "least_change_taken_as_resolved": "26%"}, "refractive index": {"bar": "missed, with an error in a change of 4.1% among films, against a bar of 3.5% and 19% for predicting no change", "least_change_taken_as_resolved": "7%"}, "dielectric constant κ": {"bar": "missed, with an error in a change of 37% (45% among films), against a bar of 15% and 90% for predicting no change", "least_change_taken_as_resolved": "57%"}, "Tauc gap": {"bar": "missed, with an error in a change of 23%, against a bar of 9% and 39% for predicting no change", "least_change_taken_as_resolved": "26%"}, "mean bond length": {"bar": "missed, with an error in a change of 2.7% among films, against a bar of 2% and 22% for predicting no change", "least_change_taken_as_resolved": "4%"}, "mean coordination number": {"bar": "missed, with an error in a change of 13% (15% among films), against a bar of 10% and 69% for predicting no change", "least_change_taken_as_resolved": "17%"}}}, "atoms_in_the_cell": {"Hf": 15, "Nb": 10, "O": 69, "Zr": 7}, "density_g_per_cm3": 6.511, "youngs_modulus_gpa": 125.952, "mean_coordination": 6.188, "mean_bond_length_angstrom": 2.078, "formation_energy_ev_per_atom": -3.403, "static_dielectric_constant": 19.085, "refractive_index": 2.108, "tauc_gap_ev": 4.462, "bulk_modulus_gpa": 99.184, "shear_modulus_gpa": 48.881, "electronic_dielectric_constant": 4.272, "hse06_gap_between_levels_at_gamma_ev": 4.328, "failures": [], "structure_from_the_learned_potential": {"cubic_cell_side_angstrom": 11.088, "positions_angstrom": {"Hf": [[10.358, 6.999, 1.14], [7.761, 5.151, 2.26], [1.702, 10.524, 8.09], [4.223, 2.853, 1.227], [10.414, 1.336, 9.468], [7.229, 7.961, 0.233], [3.877, 5.243, 3.524], [1.726, 4.838, 0.296], [5.003, 2.816, 7.062], [2.155, 9.65, 0.042], [2.479, 2.386, 8.994], [10.344, 4.967, 8.997], [2.892, 5.639, 8.596], [8.006, 2.549, 8.149], [5.342, 8.053, 3.308]], "Nb": [[6.051, 2.488, 3.942], [6.407, 6.131, 5.471], [7.28, 1.948, 0.548], [0.372, 4.712, 3.38], [9.454, 10.188, 6.789], [6.42, 5.057, 9.863], [1.716, 7.924, 3.016], [8.917, 0.334, 3.446], [9.23, 4.641, 5.654], [0.87, 1.484, 1.556]], "O": [[10.533, 5.2, 6.866], [2.57, 6.275, 10.41], [5.592, 1.171, 10.829], [5.247, 9.828, 7.688], [2.363, 9.353, 2.164], [8.751, 9.67, 3.243], [7.504, 3.511, 3.597], [11.006, 6.894, 8.397], [8.935, 8.93, 8.32], [3.308, 3.779, 7.67], [8.403, 3.143, 6.27], [3.423, 4.706, 1.585], [1.833, 8.084, 4.899], [0.617, 8.233, 0.211], [2.448, 6.972, 7.164], [2.664, 0.256, 9.848], [8.392, 7.234, 1.977], [3.538, 7.156, 2.741], [8.178, 0.74, 1.629], [9.731, 8.319, 5.754], [0.375, 2.225, 10.918], [6.998, 7.804, 4.519], [10.842, 8.175, 2.817], [6.57, 1.299, 7.327], [5.725, 7.39, 6.911], [6.646, 9.543, 9.954], [7.14, 0.793, 4.322], [4.872, 9.444, 4.79], [5.625, 4.224, 5.481], [5.907, 1.894, 2.122], [8.229, 5.738, 4.321], [6.091, 8.709, 1.683], [5.926, 5.875, 3.21], [4.928, 1.6, 5.382], [1.297, 4.337, 9.162], [10.406, 3.629, 4.486], [5.779, 3.685, 11.088], [7.765, 5.744, 6.694], [9.205, 0.659, 7.809], [9.216, 7.985, 10.807], [1.847, 8.907, 9.234], [8.102, 3.504, 1.092], [8.361, 1.653, 10.045], [4.39, 3.286, 3.32], [0.92, 3.592, 1.992], [10.569, 1.186, 2.857], [10.814, 5.473, 10.904], [2.027, 4.987, 4.275], [2.722, 1.561, 1.806], [0.79, 10.899, 0.92], [6.914, 7.023, 9.473], [7.566, 9.852, 6.403], [4.429, 6.687, 5.019], [6.821, 5.939, 0.556], [1.154, 6.219, 1.987], [10.985, 10.558, 9.567], [10.026, 3.051, 8.472], [2.967, 3.216, 10.728], [4.068, 1.403, 8.212], [8.288, 4.632, 9.327], [6.268, 3.577, 8.398], [0.183, 9.404, 7.23], [9.729, 0.092, 5.207], [4.82, 5.586, 9.07], [10.73, 6.304, 4.637], [2.889, 10.026, 6.658], [9.844, 5.297, 2.337], [0.971, 1.392, 8.117], [4.109, 9.51, 10.902]], "Zr": [[10.715, 8.569, 9.479], [3.851, 8.322, 6.293], [5.908, 10.942, 5.976], [0.366, 7.269, 6.346], [4.881, 10.806, 9.696], [9.107, 7.696, 3.962], [6.933, 8.584, 8.175]]}}, "structure_relaxed_by_dft": {"cubic_cell_side_angstrom": 11.09, "positions_angstrom": {"Hf": [[10.358, 7.004, 1.129], [7.753, 5.156, 2.26], [1.697, 10.533, 8.079], [4.236, 2.866, 1.236], [10.42, 1.335, 9.469], [7.228, 7.965, 0.232], [3.875, 5.246, 3.527], [1.722, 4.825, 0.308], [4.993, 2.812, 7.092], [2.156, 9.656, 0.026], [2.453, 2.388, 9.023], [10.358, 4.961, 9.001], [2.891, 5.639, 8.614], [8.008, 2.533, 8.151], [5.339, 8.064, 3.304]], "Nb": [[6.055, 2.506, 3.969], [6.405, 6.135, 5.471], [7.271, 1.956, 0.552], [0.354, 4.724, 3.38], [9.458, 10.186, 6.784], [6.439, 5.063, 9.871], [1.72, 7.927, 3.001], [8.924, 0.346, 3.441], [9.227, 4.641, 5.651], [0.887, 1.497, 1.552]], "O": [[10.533, 5.194, 6.864], [2.551, 6.278, 10.424], [5.602, 1.165, 10.838], [5.244, 9.818, 7.68], [2.35, 9.371, 2.159], [8.751, 9.678, 3.246], [7.519, 3.515, 3.612], [11.038, 6.883, 8.401], [8.946, 8.912, 8.311], [3.313, 3.781, 7.697], [8.375, 3.153, 6.275], [3.412, 4.706, 1.601], [1.828, 8.074, 4.894], [0.612, 8.246, 0.218], [2.462, 6.965, 7.165], [2.658, 0.25, 9.836], [8.387, 7.238, 1.975], [3.538, 7.16, 2.743], [8.182, 0.748, 1.64], [9.728, 8.311, 5.755], [0.453, 2.233, 10.873], [6.989, 7.808, 4.519], [10.842, 8.156, 2.822], [6.562, 1.29, 7.35], [5.718, 7.383, 6.909], [6.657, 9.549, 9.94], [7.153, 0.806, 4.336], [4.875, 9.442, 4.79], [5.627, 4.221, 5.488], [5.916, 1.91, 2.139], [8.227, 5.742, 4.323], [6.101, 8.721, 1.686], [5.922, 5.874, 3.205], [4.93, 1.601, 5.399], [1.303, 4.327, 9.169], [10.387, 3.627, 4.472], [5.799, 3.67, 0.026], [7.764, 5.755, 6.701], [9.2, 0.656, 7.813], [9.209, 7.978, 10.802], [1.836, 8.908, 9.227], [8.108, 3.512, 1.102], [8.379, 1.668, 10.061], [4.399, 3.292, 3.331], [0.889, 3.586, 1.986], [10.587, 1.18, 2.86], [10.817, 5.466, 10.908], [2.017, 4.991, 4.264], [2.732, 1.564, 1.805], [0.782, 10.924, 0.884], [6.912, 7.02, 9.474], [7.567, 9.852, 6.408], [4.434, 6.694, 5.005], [6.809, 5.948, 0.56], [1.149, 6.218, 1.977], [10.977, 10.549, 9.551], [10.029, 3.047, 8.476], [2.998, 3.231, 10.737], [4.058, 1.402, 8.226], [8.304, 4.659, 9.328], [6.274, 3.571, 8.419], [0.187, 9.4, 7.217], [9.738, 0.078, 5.207], [4.82, 5.583, 9.098], [10.72, 6.29, 4.639], [2.893, 10.026, 6.655], [9.838, 5.316, 2.338], [0.964, 1.387, 8.113], [4.114, 9.514, 10.89]], "Zr": [[10.715, 8.565, 9.477], [3.85, 8.318, 6.296], [5.902, 10.941, 5.976], [0.369, 7.272, 6.343], [4.889, 10.815, 9.679], [9.101, 7.705, 3.953], [6.941, 8.579, 8.17]]}}, "run_times": ["melt and quench on the learned potential PET-MAD-S 1.6 (with VASP's single points, to correct its pressure), 6 runs (98 to 104 atoms): 4,471 to 5,187 s each on 4 vCPUs (Intel Xeon).", "r²SCAN+rVV10 relaxation in VASP, 6 runs (98 to 104 atoms): 313 to 1,736 s each on 16 vCPUs (AMD EPYC, Intel Xeon).", "r²SCAN response to a field in VASP, 4 runs (98 to 104 atoms): 1,370 to 3,423 s each on 16 vCPUs (AMD EPYC, Intel Xeon).", "r²SCAN+rVV10 force constants in VASP, 4 runs (98 to 104 atoms): 795 to 1,154 s each on 16 vCPUs (AMD EPYC).", "r²SCAN+rVV10 elastic constants in VASP, 6 runs (98 to 104 atoms): 906 to 1,462 s each on 16 vCPUs (AMD EPYC, Intel Xeon).", "HSE06 levels in VASP, 4 runs (98 to 104 atoms): 225 to 342 s each on 16 vCPUs (AMD EPYC, Intel Xeon).", "r²SCAN optical spectrum in VASP, 4 runs (98 to 104 atoms): 701 to 818 s each on 16 vCPUs (AMD EPYC, Intel Xeon)."]}